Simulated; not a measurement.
{"formula": "Rb2CuTaSe4", "space_group": "Fddd", "property": "shifts of the vibrations at Γ with pressure", "method": {"name": "harmonic modes at Γ, from force constants by displacements in r²SCAN+rVV10, in cells with 2% less and more volume, with the shape and atoms relaxed", "program": "The DFT code, with our own scripts for the modes and their slopes", "known_error": "In our tests on 14 insulators without moments, half of 62 measured slopes, all under 10 cm⁻¹ per GPa, were met within 0.4, and nine in ten within 1.1."}, "notes": ["A Grüneisen parameter is −d ln ν/d ln V, and a slope is that times the frequency over the bulk modulus, both at zero pressure and 0 K.", "Under 50 cm⁻¹ neither a Grüneisen parameter nor a slope counts as a value, since a small error in the forces can change them much.", "In our tests, two codes' Grüneisen parameters differed by up to 0.15 for lines above 170 cm⁻¹, and mostly by up to 0.4 for those from 90 to 150, and none under 90 was compared. For a line near 90 cm⁻¹ that pressure softens fast, they were −5.9 and −4.4.", "Polar modes are taken at their transverse frequencies.", "The values leave out spin–orbit coupling.", "The remaining notes are on the crystal's structure and ground state.", "r²SCAN+rVV10 puts Cu's and Ag's filled d levels too high, so such a compound's gap is typically 0.6 to 1.1 eV too narrow, and can close."], "values": {"highest_mode_slope_cm-1_per_GPa": 4.2, "highest_mode_gruneisen_parameter": 0.29, "least_gruneisen_parameter_of_modes_from_50_cm-1": 0.2, "modes": [{"frequency_cm-1": 22, "symmetry": "B3g", "allowed_in": "Raman", "gruneisen_parameter": null, "slope_cm-1_per_GPa": null, "kinetic_energy_and_motion": "Se 44%, Ta 25%, Rb 22%"}, {"frequency_cm-1": 22, "symmetry": "B2g", "allowed_in": "Raman", "gruneisen_parameter": null, "slope_cm-1_per_GPa": null, "kinetic_energy_and_motion": "Se 48%, Ta 27%"}, {"frequency_cm-1": 37, "symmetry": "B3u", "allowed_in": "infrared", "gruneisen_parameter": null, "slope_cm-1_per_GPa": null, "kinetic_energy_and_motion": "Se 86%"}, {"frequency_cm-1": 41, "symmetry": "B3g", "allowed_in": "Raman", "gruneisen_parameter": null, "slope_cm-1_per_GPa": null, "kinetic_energy_and_motion": "Se 80%, Rb 16%"}, {"frequency_cm-1": 48, "symmetry": "B1g", "allowed_in": "Raman", "gruneisen_parameter": null, "slope_cm-1_per_GPa": null, "kinetic_energy_and_motion": "Se 49%, Ta 26%, Cu 22%"}, {"frequency_cm-1": 57, "symmetry": "B2u", "allowed_in": "infrared", "gruneisen_parameter": 1.3, "slope_cm-1_per_GPa": 3.8, "kinetic_energy_and_motion": "Rb 68%, Se 22%"}, {"frequency_cm-1": 62, "symmetry": "B2g", "allowed_in": "Raman", "gruneisen_parameter": 2.4, "slope_cm-1_per_GPa": 7.5, "kinetic_energy_and_motion": "Rb 93%"}, {"frequency_cm-1": 64, "symmetry": "B3u", "allowed_in": "infrared", "gruneisen_parameter": 2.6, "slope_cm-1_per_GPa": 8.4, "kinetic_energy_and_motion": "Rb 84%"}, {"frequency_cm-1": 66, "symmetry": "B1g", "allowed_in": "Raman", "gruneisen_parameter": 2.9, "slope_cm-1_per_GPa": 9.6, "kinetic_energy_and_motion": "Rb 95%"}, {"frequency_cm-1": 66, "symmetry": "B1u", "allowed_in": "infrared", "gruneisen_parameter": 2.5, "slope_cm-1_per_GPa": 8.5, "kinetic_energy_and_motion": "Rb 65%, Se 17%"}, {"frequency_cm-1": 67, "symmetry": "B3g", "allowed_in": "Raman", "gruneisen_parameter": 2.9, "slope_cm-1_per_GPa": 9.9, "kinetic_energy_and_motion": "Rb 76%, Se 22%"}, {"frequency_cm-1": 67, "symmetry": "Ag", "allowed_in": "Raman", "gruneisen_parameter": 1.6, "slope_cm-1_per_GPa": 5.5, "kinetic_energy_and_motion": "Rb 91%"}, {"frequency_cm-1": 76, "symmetry": "B3u", "allowed_in": "infrared", "gruneisen_parameter": 2.5, "slope_cm-1_per_GPa": 9.6, "kinetic_energy_and_motion": "Rb 79%"}, {"frequency_cm-1": 77, "symmetry": "B2u", "allowed_in": "infrared", "gruneisen_parameter": 2.2, "slope_cm-1_per_GPa": 8.4, "kinetic_energy_and_motion": "Rb 79%"}, {"frequency_cm-1": 77, "symmetry": "B1u", "allowed_in": "infrared", "gruneisen_parameter": 0.9, "slope_cm-1_per_GPa": 3.5, "kinetic_energy_and_motion": "Se 55%, Cu 23%"}, {"frequency_cm-1": 77, "symmetry": "B2g", "allowed_in": "Raman", "gruneisen_parameter": 1.2, "slope_cm-1_per_GPa": 4.9, "kinetic_energy_and_motion": "Se 46%, Rb 36%"}, {"frequency_cm-1": 77, "symmetry": "B1g", "allowed_in": "Raman", "gruneisen_parameter": 0.8, "slope_cm-1_per_GPa": 3.3, "kinetic_energy_and_motion": "Se 65%, Cu 22%"}, {"frequency_cm-1": 78, "symmetry": "Au", "allowed_in": "neither Raman nor infrared", "gruneisen_parameter": 1.9, "slope_cm-1_per_GPa": 7.4, "kinetic_energy_and_motion": "Rb 97%"}, {"frequency_cm-1": 81, "symmetry": "B3g", "allowed_in": "Raman", "gruneisen_parameter": 2.2, "slope_cm-1_per_GPa": 8.9, "kinetic_energy_and_motion": "Rb 86%"}, {"frequency_cm-1": 85, "symmetry": "B2g", "allowed_in": "Raman", "gruneisen_parameter": 1.6, "slope_cm-1_per_GPa": 7.0, "kinetic_energy_and_motion": "Rb 55%, Cu 23%, Se 22%"}, {"frequency_cm-1": 88, "symmetry": "B2u", "allowed_in": "infrared", "gruneisen_parameter": 1.6, "slope_cm-1_per_GPa": 7.2, "kinetic_energy_and_motion": "Se 42%, Rb 28%, Cu 25%"}, {"frequency_cm-1": 99, "symmetry": "B2u", "allowed_in": "infrared", "gruneisen_parameter": 0.3, "slope_cm-1_per_GPa": 1.4, "kinetic_energy_and_motion": "Se 73%, Ta 24%"}, {"frequency_cm-1": 100, "symmetry": "B1u", "allowed_in": "infrared", "gruneisen_parameter": 0.7, "slope_cm-1_per_GPa": 3.5, "kinetic_energy_and_motion": "Se 75%, Ta 21%"}, {"frequency_cm-1": 101, "symmetry": "B1g", "allowed_in": "Raman", "gruneisen_parameter": 0.6, "slope_cm-1_per_GPa": 2.9, "kinetic_energy_and_motion": "Se 71%, Ta 26%"}, {"frequency_cm-1": 103, "symmetry": "Au", "allowed_in": "neither Raman nor infrared", "gruneisen_parameter": 0.7, "slope_cm-1_per_GPa": 3.4, "kinetic_energy_and_motion": "Se 98%"}, {"frequency_cm-1": 106, "symmetry": "Ag", "allowed_in": "Raman", "gruneisen_parameter": 1.3, "slope_cm-1_per_GPa": 6.8, "kinetic_energy_and_motion": "Se 91%"}, {"frequency_cm-1": 108, "symmetry": "B2g", "allowed_in": "Raman", "gruneisen_parameter": 0.8, "slope_cm-1_per_GPa": 4.6, "kinetic_energy_and_motion": "Se 70%, Ta 26%"}, {"frequency_cm-1": 134, "symmetry": "B3u", "allowed_in": "infrared", "gruneisen_parameter": 0.4, "slope_cm-1_per_GPa": 2.7, "kinetic_energy_and_motion": "Se 50%, Cu 31%, Ta 19%"}, {"frequency_cm-1": 137, "symmetry": "B3g", "allowed_in": "Raman", "gruneisen_parameter": 0.5, "slope_cm-1_per_GPa": 3.6, "kinetic_energy_and_motion": "Se 48%, Cu 30%, Ta 22%"}, {"frequency_cm-1": 159, "symmetry": "Ag", "allowed_in": "Raman", "gruneisen_parameter": 0.5, "slope_cm-1_per_GPa": 4.2, "kinetic_energy_and_motion": "Se 100%"}, {"frequency_cm-1": 159, "symmetry": "Au", "allowed_in": "neither Raman nor infrared", "gruneisen_parameter": 0.6, "slope_cm-1_per_GPa": 4.4, "kinetic_energy_and_motion": "Se 100%"}, {"frequency_cm-1": 161, "symmetry": "B1u", "allowed_in": "infrared", "gruneisen_parameter": 0.8, "slope_cm-1_per_GPa": 6.2, "kinetic_energy_and_motion": "Se 50%, Cu 49%; stretches Cu–Se"}, {"frequency_cm-1": 162, "symmetry": "B1g", "allowed_in": "Raman", "gruneisen_parameter": 0.7, "slope_cm-1_per_GPa": 6.1, "kinetic_energy_and_motion": "Se 50%, Cu 49%; stretches Cu–Se"}, {"frequency_cm-1": 163, "symmetry": "B2g", "allowed_in": "Raman", "gruneisen_parameter": 0.8, "slope_cm-1_per_GPa": 6.2, "kinetic_energy_and_motion": "Cu 51%, Se 47%; stretches Cu–Se"}, {"frequency_cm-1": 164, "symmetry": "B2u", "allowed_in": "infrared", "gruneisen_parameter": 0.8, "slope_cm-1_per_GPa": 6.4, "kinetic_energy_and_motion": "Cu 50%, Se 48%; stretches Cu–Se"}, {"frequency_cm-1": 176, "symmetry": "B3g", "allowed_in": "Raman", "gruneisen_parameter": 0.68, "slope_cm-1_per_GPa": 6.0, "kinetic_energy_and_motion": "Cu 53%, Se 42%; stretches Cu–Se"}, {"frequency_cm-1": 176, "symmetry": "B3u", "allowed_in": "infrared", "gruneisen_parameter": 0.7, "slope_cm-1_per_GPa": 6.2, "kinetic_energy_and_motion": "Cu 53%, Se 42%; stretches Cu–Se"}, {"frequency_cm-1": 258, "symmetry": "Au", "allowed_in": "neither Raman nor infrared", "gruneisen_parameter": 0.2, "slope_cm-1_per_GPa": 2.6, "kinetic_energy_and_motion": "Se 100%; stretches Ta–Se"}, {"frequency_cm-1": 261, "symmetry": "Ag", "allowed_in": "Raman", "gruneisen_parameter": 0.28, "slope_cm-1_per_GPa": 3.7, "kinetic_energy_and_motion": "Se 100%; stretches Ta–Se"}, {"frequency_cm-1": 280, "symmetry": "B3u", "allowed_in": "infrared", "gruneisen_parameter": 0.29, "slope_cm-1_per_GPa": 4.1, "kinetic_energy_and_motion": "Se 55%, Ta 41%; stretches Ta–Se"}, {"frequency_cm-1": 283, "symmetry": "B2u", "allowed_in": "infrared", "gruneisen_parameter": 0.24, "slope_cm-1_per_GPa": 3.4, "kinetic_energy_and_motion": "Se 59%, Ta 38%; stretches Ta–Se"}, {"frequency_cm-1": 285, "symmetry": "B3g", "allowed_in": "Raman", "gruneisen_parameter": 0.33, "slope_cm-1_per_GPa": 4.7, "kinetic_energy_and_motion": "Se 58%, Ta 39%; stretches Ta–Se"}, {"frequency_cm-1": 286, "symmetry": "B1u", "allowed_in": "infrared", "gruneisen_parameter": 0.28, "slope_cm-1_per_GPa": 4.1, "kinetic_energy_and_motion": "Se 61%, Ta 37%; stretches Ta–Se"}, {"frequency_cm-1": 288, "symmetry": "B2g", "allowed_in": "Raman", "gruneisen_parameter": 0.27, "slope_cm-1_per_GPa": 4.0, "kinetic_energy_and_motion": "Se 61%, Ta 37%; stretches Ta–Se"}, {"frequency_cm-1": 293, "symmetry": "B1g", "allowed_in": "Raman", "gruneisen_parameter": 0.29, "slope_cm-1_per_GPa": 4.2, "kinetic_energy_and_motion": "Se 63%, Ta 35%; stretches Ta–Se"}], "bulk_modulus_GPa": 20, "percent_change_of_axes_for_1_percent_of_volume": {"a": 0.1, "b": 0.49, "c": 0.41}}, "structure": {"origin_choice": 2, "cell": {"a": 5.737, "b": 13.816, "c": 24.436}, "sites": [["Rb", "16g", 0.125, 0.125, 0.4457], ["Cu", "8a", 0.125, 0.125, 0.125], ["Ta", "8b", 0.125, 0.125, 0.625], ["Se", "32h", 0.1198, 0.2747, 0.9314]], "relaxed_in": "r²SCAN+rVV10", "starting_structure": "a measured one from the Crystallography Open Database"}, "ground_state": {"method": "r²SCAN+rVV10", "program": "dft", "energy_above_hull_meV_per_atom": 0, "magnetic_order": "none"}, "notes_on_the_results": {"notes": ["A separate calculation of its harmonic spectrum, by frozen waves, found no imaginary mode at its own wavevectors."]}, "run_times": {"this_property": ["r²SCAN+rVV10 relaxation in a fixed cell, 8 runs (16 atoms, 80 k-points): from 13 s (1 step) to 30 s (4 steps) on 16 vCPUs (AMD EPYC), summing to 2.9 min.", "r²SCAN+rVV10 finite-difference Γ-point phonons with their ground state, 3 runs (16 atoms, 40 k-points): 2.1 to 2.7 min each on 16 vCPUs (Intel Xeon), summing to 6.9 min.", "Together these used 2.6 vCPU-hours."]}}